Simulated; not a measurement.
{"formula": "Nd2Ta2O7Cl2", "space_group": "C2/m", "property": "orbital make-up of the electronic states", "method": {"name": "r²SCAN, with Löwdin's projections of the states", "program": "our DFT code", "known_error": "In our tests on 61 crystals, our DFT code and VASP agreed within 0.05 eV on a centre and 1 point on a share nine times in ten, but another choice of orbitals often changes a share by 10 to 60% of itself, and typically moves a centre by 0.1 eV, or by 0.3 for an early metal's d and 0.7 for a metal's p."}, "notes": ["Our DFT code projects the states on free atoms' orbitals, made orthogonal by Löwdin's method, and our own script averages over energy, so counts and shares are approximate.", "A shell's centre is the mean energy of the middle 80% of its filled states, over all its element's atoms, and its marks are the means around their 10% and 90% points. Its count includes its share of the bonds, so a formally empty shell has one too.", "What a shell has below the lowest energy that is counted, as in the 2s bands of N, O and F, is left out, so its count can be short.", "Energies are from the valence-band top, and states are counted down to −12 eV. A shell may have gaps between its marks, so its centre is a mean and needn't be a level. Weight in a distant band can pull a mark far out, and the centre too.", "The shares of the highest filled and the lowest empty state are means over any states that are degenerate with them. Those within 0.3 eV can differ, since a flatter band nearby can outweigh that state.", "The rest of the states lies in shells that aren't named, such as most elements' outer s, or in no orbital, as between the atoms. Most metals' empty p shells aren't projected on, so their neighbours' counts and shares take in part of that weight.", "The d shell of Nd is wide enough to take in part of the neighbours' states, so its weight in the filled states can be too high.", "These states are calculated without spin–orbit coupling, which would split Ta 5d.", "The remaining notes are on the crystal's structure and ground state.", "Nd is calculated as trivalent, with its 4f electrons held in the core, so their moment and levels are left out. Its PAW file is pslibrary's, regenerated with an added f projector that was set by agreement with VASP.", "The gap in r²SCAN is usually too narrow, but the 4f levels that are left out, above all Pr's and Tb's, can really lie inside a wide gap, and make the real one narrower still.", "The ground state's values with spin–orbit coupling are our DFT code's without it, plus the changes that VASP finds in r²SCAN, since our DFT code can't add it with our PAW files that hold 4f electrons in the core."], "values": {"filled_shells": {"Nd 5d": {"electrons_per_atom": 1.2, "centre_eV": -2.35, "lower_mark_eV": -4.1, "upper_mark_eV": -0.8}, "Ta 5d": {"electrons_per_atom": 2.3, "centre_eV": -3.64, "lower_mark_eV": -5.1, "upper_mark_eV": -1.7}, "O 2p": {"electrons_per_atom": 4.9, "centre_eV": -2.15, "lower_mark_eV": -4.4, "upper_mark_eV": -0.5}, "Cl 3p": {"electrons_per_atom": 5.4, "centre_eV": -1.43, "lower_mark_eV": -2.9, "upper_mark_eV": -0.4}}, "shares_within_0.3_eV_of_the_valence_band_top_percent": {"O 2p": 67, "Cl 3p": 29, "Nd 5d": 1, "Ta 5d": 1, "the rest": 2}, "shares_within_0.3_eV_of_the_conduction_band_bottom_percent": {"Ta 5d": 86, "O 2p": 9, "Nd 5d": 2, "the rest": 2}, "shares_of_the_highest_filled_state_percent": {"O 2p": 97, "Cl 3p": 1, "Nd 5d": 1, "the rest": 1}, "shares_of_the_lowest_empty_state_percent": {"Ta 5d": 92, "O 2p": 6, "Nd 5d": 2, "the rest": 1}}, "structure": {"cell": {"a": 15.408, "b": 3.923, "c": 6.912, "beta": 113.61}, "sites": [["Nd", "4i", 0.3085, 0, 0.3358], ["Ta", "4i", 0.0344, 0, 0.2977], ["O", "2a", 0, 0, 0], ["O", "4i", 0.0809, 0, 0.6528], ["O", "4i", 0.1741, 0, 0.4298], ["O", "4i", 0.4553, 0, 0.6638], ["Cl", "4i", 0.3219, 0, 0.9333]], "relaxed_in": "r²SCAN", "starting_structure": "a calculated one from the Materials Project"}, "ground_state": {"method": "r²SCAN", "program": "our DFT code", "energy_above_hull_meV_per_atom": 0, "magnetic_order_without_4f_moments": "none"}, "run_times": {"this_property": ["Our DFT code, r²SCAN single point with density of states (13 atoms, 196 k-points, 2,025-point k-mesh for the density of states): 39 s on 16 vCPUs (AMD EPYC)."]}}